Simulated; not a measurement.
{"formula": "Sc3Ag2Sn4", "space_group": "C2/m", "property": "relaxed structure and formation energy", "method": {"name": "r²SCAN", "program": "dft", "known_error": "On alloys and other crystals with few anions or none in our tests, it missed measured formation enthalpies by 0.05 eV per atom and volumes by 1.5% on average. Its competing phases and elements may have used any of our builds. Put on one zero, their energies agreed within 0.13 meV per atom in nine of ten, but about one magnetic run in fifty ended in another state."}, "notes": ["A learned potential took the relaxation's first steps, and DFT finished it. No distortion of lower symmetry was looked for, except any that an order of spins or orbitals brings, so the crystal may be unstable against one.", "The values with spin–orbit coupling rest on a further run, with no atom moved. All the others leave it out.", "The hull is built from a list of measured and predicted phases of these elements, in the same method. Most of those were relaxed by a learned potential and then loosely by DFT, which in a few left the potential's cell as it was.", "In our tests the cohesive energies of 22 transition metals missed by 0.4 eV per atom on average, and a compound carries its elements' errors in proportion.", "The states at the Fermi level are averaged over about 0.1 eV.", "A label such as Sc1 counts that element's sites, in the structure's order.", "The formation energy is relative to hcp Sc (ferromagnetic in r²SCAN, unlike the real metal; the moments lower that metal by about 40 meV per Sc atom), fcc Ag and grey Sn.", "Our list of phases has no other structure of this formula, so none was compared.", "r²SCAN puts grey tin, the reference for Sn, about 0.1 eV per atom too far below white tin, the metal (against the real difference in Mehl et al., arXiv:2010.07168). So a metal's formation energy can be about 0.1 eV too high for each Sn atom, as our fit to measured intermetallics also finds, with a wide scatter. That changes its energy above the hull only where elemental Sn is a competing phase."], "values": {"formation_energy_eV_per_atom": -0.407, "energy_above_hull_meV_per_atom": 83, "cohesive_energy_eV_per_atom": 3.84, "band_gap_eV": 0.0, "states_at_fermi_level_per_eV_per_atom": 0.43, "unenhanced_sommerfeld_coefficient_mJ_per_K2_per_mol_of_atoms": 1.01, "density_g_per_cm3": 6.68, "volume_Å3_per_atom": 22.8, "magnetic_order": "none", "formation_energy_with_spin_orbit_eV_per_atom": -0.408, "band_gap_with_spin_orbit_eV": 0.0, "states_at_fermi_level_with_spin_orbit_per_eV_per_atom": 0.42, "dimensions_of_bonding": 3, "is_polar": false, "nearest_neighbours_Å": {"Ag–Sn": 2.78, "Sc–Sn": 2.87}, "neighbours": {"Sc1": "6 Sn (4 at 2.87 and 2 at 3.13 Å) and 2 Sc at 3.66 Å", "Sc2": "7 Sn at 2.99 to 3.24 Å, 3 Ag (2 at 3.09 and 1 at 3.11 Å) and 2 Sc at 3.52 and 3.66 Å", "Ag": "4 Sn (1 at 2.78, 1 at 2.86 and 2 at 2.91 Å), 2 Ag at 2.88 Å and 3 Sc (2 at 3.09 and 1 at 3.11 Å)", "Sn1": "3 Ag (1 at 2.86 and 2 at 2.91 Å), 4 Sc (1 at 2.99, 1 at 3.13 and 2 at 3.24 Å) and 2 Sn at 3.26 Å", "Sn2": "1 Ag at 2.78 Å, 1 Sn at 2.81 Å and 6 Sc (2 at 2.87, 2 at 3.05 and 2 at 3.18 Å)"}, "lowest_mixture_of_other_formulas": [{"formula": "ScAgSn", "space_group": "P6_3mc", "share_of_atoms": 0.667, "formation_energy_eV_per_atom": -0.499, "structure_is_by_analogy": true}, {"formula": "ScSn2", "space_group": "I4_1/amd", "share_of_atoms": 0.333, "formation_energy_eV_per_atom": -0.473, "structure_is_from": "the Materials Project"}], "energy_above_that_mixture_meV_per_atom": 83}, "structure": {"cell": {"a": 15.882, "b": 4.312, "c": 6.603, "beta": 114.84}, "sites": [["Sc", "2a", 0, 0, 0], ["Sc", "4i", 0.1221, 0, 0.6095], ["Ag", "4i", 0.3131, 0, 0.0221], ["Sn", "4i", 0.2138, 0, 0.2961], ["Sn", "4i", 0.497, 0, 0.71]], "relaxed_in": "r²SCAN", "before_relaxation": {"source": "a calculated one from the Alexandria database", "space_group": "C2/m", "cell": {"a": 14.965, "b": 4.357, "c": 6.736, "beta": 112.98}, "sites": [["Sc", "2a", 0, 0, 0], ["Sc", "4i", 0.1198, 0, 0.6251], ["Ag", "4i", 0.323, 0, 0.0091], ["Sn", "4i", 0.2198, 0, 0.302], ["Sn", "4i", 0.4776, 0, 0.6954]]}}, "notes_on_the_results": {"notes": ["The ScAgSn in the mixture lies 9 meV per atom below a measured form, which is in space group Ima2 (COD 4307155).", "No lower state came from starting with parallel or opposed spins."]}, "run_times": {"relaxation_and_ground_state": ["The learned potential PET-MAD, first guess at the structure, which DFT may not use (9 atoms): 15 s on 4 vCPUs (AMD EPYC).", "r²SCAN single point, 4 runs (9 atoms): from 11 s (160 k-points, light settings) to 16 s (48 k-points, spin-polarised) on 4 vCPUs (AMD EPYC), summing to 55 s.", "r²SCAN single point, 9 runs: from 8 s (9 atoms, 160 k-points, spin-polarised, light settings) to 24 s (18 atoms, 96 k-points, spin-polarised, light settings) on 16 vCPUs, summing to 2.1 min.", "r²SCAN relaxation, 2 runs (9 atoms): 14 s (192 k-points, 7 steps) and 24 s (480 k-points, 6 steps) on 16 vCPUs (AMD EPYC).", "r²SCAN single point with band energies (9 atoms, 243 k-points, bands at 296 k-points): 16 s on 16 vCPUs (AMD EPYC).", "r²SCAN single point with density of states (9 atoms, 135 k-points, 1,080-point k-mesh for the density of states): 11 s on 16 vCPUs (Intel Xeon).", "r²SCAN+SOC single point with density of states (9 atoms, 135 k-points, 1,080-point k-mesh for the density of states): 42 s on 16 vCPUs (AMD EPYC).", "Together these used 66 vCPU-minutes."]}}